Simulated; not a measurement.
{"defect": "a vacancy of O", "place": "4.0 Å into the amorphous SiO₂ from interface 2, Ge(001) under SiO₂", "stack": "SiO₂ on Ge(001)", "series": ["the O vacancy in a stack of SiO₂ on Ge(001), by its depth at interface 2, Ge(001) under SiO₂"], "model": "The clean cell has 201 atoms and is 11.4 × 11.4 Å in the plane. It repeats 17 Å of Ge and 12 Å of amorphous SiO₂, with no vacuum. In the plane the Ge has r²SCAN's lattice constant (a = 5.677 Å). The film is one small, fully bonded network of about 2.2 g/cm³, which stands in for the glass. The channel's atoms with one, two and three bonds to O number 2, 5 and 0 at interface 1, and 2, 6 and 0 at interface 2. The cell is one of 48 networks that were annealed by switching bonds under a model of springs, with four H atoms on chosen sorts of site. The learned potential PET-MAD relaxed the lowest, and r²SCAN chose among eight for a low energy, a clean gap, a small field in the channel and a usual density. The cell was aged until 47 anneals and pushes with PET-MAD proposed nothing that r²SCAN put 0.01 eV lower. r²SCAN then relaxed its atoms and its period. A real interface has many local structures, and this is only one.", "method": "Plane-wave PAW DFT in our DFT code, with waves that fade out about a cutoff of 510 eV and end at 561, the one k-point (¼, ¼, ¼) and 0.01 eV of Gaussian smearing. The meta-GGA r²SCAN and the screened hybrid HSE06 each relaxed all the atoms, at a fixed lattice. The learned potential PET-MAD, which knows no charge, relaxed 48 starts near this site and proposed 14 forms. Rough neutral single points, and then the relaxed states' orbitals, suggested which charges could be stable with the Fermi level between about -1.6 and 2.5 eV on HSE06's scale below. No charge past ±4 was tried, nor past ±2 in a cell that differs from the clean one only by an O atom or an added H. r²SCAN relaxed the likeliest forms, and some that were built by rule, with the charge +2 or 0. In each charge that it held, it also relaxed any new form among the lowest two that another learned potential found from those forms and 32 or more distortions. That search had two rounds, whose starts and forms are counted together, repeats included. The second had more and other distortions, and handed up to twice as many forms to r²SCAN. HSE06 relaxed the lowest of them and further starts, with the charge 0. Each charge's lowest state was then solved again, in every functional, with a free spin and a search for lower electronic states. A charge counts only if it stays at the defect. Its periodic images are removed by this study's own solution of Komsa and Pasquarello's model, with a Gaussian charge and a fitted dipole between layers of calculated permittivity, lined up at the far atoms. As a check, HSE06 relaxed each state again in a cell of twice the area, without that search. A layer's band edges are calculated apart, in the same functional on a k-mesh, and lined up by the potential at its inner atoms. They are the bulk material's, and lack a thin layer's confinement, though a monolayer's are those of the lone sheet. A crystal's have r²SCAN's shift from spin–orbit coupling, which nothing else has, and a glass's lie in the tails of its bands. No energy has vibrations or temperature.", "known_errors": "Against 10 measured levels of dangling bonds at Si and SiC under SiO₂, HSE06 was 0.58 eV off on average (28% of the gap). That failed our check, as it did no better between like cases than predicting no change. On Si its +1/0 levels were on average 0.31 eV too low (28%), and its 0/−1 levels 0.13 eV too high (12%). On SiC those of a C adatom over a second-layer C, which may not be the measured centre, were 2.01 eV too high (62%). Against 46 measured levels of main-group defects in bulk crystals, placed in the middle of such stacks' channels, HSE06 gave a value for 43, and was 0.13 eV off on average (7% of the gap). That missed our marks, but beat predicting no change between like cases. Against 24 measured levels of transition metals placed likewise, HSE06 was 0.18 eV off on average (13% of the gap). That passed our check. Against 9 measured levels in insulators, which are less surely assigned, HSE06 gave a value for 7, and was 0.54 eV off on average (8% of the insulator's calculated gap), mostly too low. That missed our marks, but beat predicting no change between like cases. Against 36 measured valence offsets at insulators, HSE06 was 0.73 eV off on average (36% of their size), mostly too low. That missed our marks, but beat predicting no change between like cases. HSE06's isotropic hyperfine couplings were a median of 22% from 9 measured ones. That missed our marks, but beat predicting no change between like cases. A 4×4 k-mesh moved r²SCAN's formation energies of seven defects by up to 0.03 eV (about 1%) in a stack on Si that is 12 Å wide, and a Si vacancy's by 0.18 eV (about 5%) in one of 11 Å. The search for forms had one round unless the method says two, and it can miss a lower one, above all in a glass. After one round, a harder search put some charge over 0.1 eV lower in r²SCAN in 18 of 70 random defects, by 0.55 eV on average (19% of those formation energies) and up to 1.3. After two, a third round did so in 8 of 50 others, by 0.47 eV on average (23% of those formation energies) and up to 1.0. A state with fewer than two unpaired electrons had our DFT code's light search for lower electronic states, and its standard one lowered none of 180 such states. In 139 defects, VASP's r²SCAN levels on the same structures differed by 0.02 eV on average (0.8% of the first layer's HSE06 gap).", "notes": ["Other charges were tried only in r²SCAN, which gave none that HSE06 took up. This cell can't show a shallow level.", "The defect may have further levels in its own layer's wider gap, since a charge whose orbital lies in the bands of Ge can't be kept on it here."], "conventions": "Edges, levels and orbitals count from each functional's own valence edge of Ge, where that layer comes nearest to the defect. A formation energy has the Fermi level there, and exchanges atoms with O₂ molecules. Atoms keep their numbers in the clean stack. The near atoms' places count from the defect's centre, with z across the layers. Each is at its periodic image nearest that, so a bond may cross the cell's edge. An IAO charge is an atom's charge in our DFT code's intrinsic atomic orbitals.", "the_site_in_the_clean_stack_in_HSE06": {"atoms": [{"atom": "O179", "bonds_angstrom": ["Si 1.606", "Si 1.607"], "bond_angles_degrees": [148.5], "iao_charge": -0.92}], "distances_between_its_neighbours_angstrom": [3.09]}, "band_edges_eV": {"HSE06": {"Ge": {"valence": 0.0, "conduction": 0.67}, "amorphous SiO₂": {"valence": -3.65, "conduction": 3.83}}, "HISS": {"Ge": {"valence": 0.0, "conduction": 0.93}, "amorphous SiO₂": {"valence": -4.16, "conduction": 4.38}}, "TASK": {"Ge": {"valence": 0.0, "conduction": 0.73}, "amorphous SiO₂": {"valence": -3.29, "conduction": 5.21}}, "r²SCAN": {"Ge": {"valence": 0.0, "conduction": 0.26}, "amorphous SiO₂": {"valence": -2.97, "conduction": 3.39}}, "G₀W₀ from HSE06, in the bulk crystal, on HSE06's scale, with no like correction to the defect's levels": {"known_error": "G₀W₀'s edges aren't shown to be better than the hybrids'.", "Ge": {"valence": -0.51, "conduction": 0.27}}}, "lowest held charges as the Fermi level rises through the gap of Ge": {"HSE06": ["0"], "HISS": ["0"], "TASK": ["0"], "r²SCAN": ["0"]}, "charge_states": [{"charge": "0", "formation_energy_eV": {"HSE06": 5.26, "HISS": 5.69, "r²SCAN": 5.44}, "in_HSE06": {"net_spin_moment_mu_B": 0, "atoms": [{"atom": "Si106", "bonds_angstrom": {"O188": 1.624, "O190": 1.627, "O185": 1.639, "Si128": 2.4}, "bond_angles_degrees": [99.7, 104.6, 107.0, 108.5, 115.8, 120.3], "iao_charge": 1.4, "iao_charge_in_the_clean_stack": 1.85}, {"atom": "Si128", "bonds_angstrom": {"O163": 1.625, "O158": 1.636, "O164": 1.641, "Si106": 2.4}, "bond_angles_degrees": [102.5, 107.2, 108.4, 111.9, 113.3, 113.4], "iao_charge": 1.41, "iao_charge_in_the_clean_stack": 1.86}], "distances_across_the_defect_angstrom": {"Si106–Si128": 2.4}, "new_bonds_angstrom": {"Si106–Si128": 2.4}, "largest_move_of_a_host_atom_angstrom": {"within 5 Å": 0.57, "beyond": 0.32}, "included_correction_for_periodic_images_eV": 0.0, "near_atoms_angstrom": {"Si106": [-0.88, -0.73, 0.59], "Si128": [1.21, -0.29, -0.5], "O163": [1.51, 1.29, -0.7], "O185": [-1.62, 0.44, 1.47], "O188": [-2.05, -1.35, -0.35], "O158": [1.19, -1.09, -1.93], "O190": [-0.42, -1.92, 1.61], "O164": [2.51, -0.8, 0.36], "Si123": [2.65, 2.36, -0.27], "Si118": [-1.89, 0.65, 3.06], "O201": [-1.05, -1.26, -3.3], "Si114": [0.47, -1.77, -3.21], "Si124": [-0.32, -1.89, 3.21], "Si111": [-2.49, -2.75, -1.0], "O182": [-1.16, -3.67, -1.09], "O178": [3.14, 2.18, 1.26], "O159": [-0.09, 3.57, -1.91]}}, "change of HSE06's formation energy in a cell of twice the area, eV": -0.01}], "to_add_to_HSE06's_formation_energies_eV": {"with O from amorphous SiO₂ that is in equilibrium with the element Si": -4.29}, "charges_tried_and_not_held": {"r²SCAN": {"+2": "a hole lay in the stack's own filled states, wholly or in part"}}, "agreement_of_the_functionals": {"formation_energies_of_one_sign": "1 of 1"}, "run_times": ["r²SCAN relaxation in our DFT code, 8 runs (200 to 201 atoms): 65 to 1,045 s each on 16 vCPUs (AMD EPYC, Intel Xeon, Intel Xeon 6975P-C).", "search of the defect's forms with the learned potential PET-MAD, 2 runs (200 atoms): 240 to 382 s each on 16 vCPUs (AMD EPYC).", "r²SCAN single point with a search for lower states in our DFT code, 2 runs (200 to 201 atoms): 143 to 241 s each on 16 vCPUs (AMD EPYC, Intel Xeon 6975P-C).", "r²SCAN rough single points on the proposed forms in our DFT code, 2 runs (200 atoms): 128 to 226 s each on 16 vCPUs (AMD EPYC, Intel Xeon).", "relaxations with a learned potential, and not DFT, 2 runs (200 atoms): 5 to 6 s each on one shared H100.", "HSE06 relaxation in our DFT code, 2 runs (200 to 201 atoms): 404 to 1,278 s each on 16 vCPUs (AMD EPYC, Intel Xeon).", "HSE06 single point with a search for lower states in our DFT code (201 atoms): 45 s on one H200.", "HSE06 single point with a search for lower states in our DFT code (200 atoms): 1,908 s on 32 vCPUs (AMD EPYC 9755).", "HISS single point with a search for lower states in our DFT code (200 atoms): 1,809 s on 32 vCPUs (AMD EPYC 9755).", "HISS single point with a search for lower states in our DFT code (201 atoms): 64 s on one H200.", "TASK single point with a search for lower states in our DFT code, 2 runs (200 to 201 atoms): 155 to 324 s each on 16 vCPUs (AMD EPYC, Intel Xeon).", "HSE06 relaxation in our DFT code (402 atoms): 1,641 s on 60 vCPUs (AMD EPYC).", "HSE06 relaxation in our DFT code (401 atoms): 47 s on one H100."]}